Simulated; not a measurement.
{"material": "A free film of anatase (I4₁/amd) TiO2 with (001) faces, 6 layers of cations thick, at its crystal's own lattice, bare", "series": ["A free film of TiO2, about 1.5 nm thick, at its crystal's own lattice, bare. What changes is the phase and its face.", "A free film of anatase (I4₁/amd) TiO2 with (001) faces, at its crystal's own lattice, bare. What changes is the thickness.", "A free film of anatase (I4₁/amd) TiO2 with (001) faces, 6 layers of cations thick, bare. What changes is the strain."], "method": "Plane-wave PAW DFT in VASP 6.6.1, with static nuclei and a 600 eV cutoff, on a neutral periodic film of Ti6O12 with 14 Å of vacuum and a dipole correction. It was cut from the crystal's r²SCAN+rVV10 structure (indexed on a cell of 3.775, 3.775 and 9.530 Å at 90.0°, 90.0° and 90.0°), with a face of 3.775 × 3.775 Å at 90.0°. Energies are on a 2×3 k-mesh that is shifted off Γ. Levels are on a 4×4 one with Γ, which can miss a band's edge, and so are HSE06's energies, as differences from r²SCAN+rVV10's. One-shot HSE06 is HSE06's energy and levels on r²SCAN+rVV10's orbitals, without self-consistency. There is no vibrational energy, substrate or electrode. The learned potential PET-MAD, with an electrostatic term of ours, relaxed 101 arrangements of a face on 1 cut between the layers of cations, with the inside held, and then 10 whole films. With its steps, r²SCAN+rVV10 relaxed 1 structure. No larger cell was searched, and no other phase unless the film fell into it. Every atom was free, with no symmetry. The other functionals' values are single points on that structure and on its crystal's. By our own marks, a film keeps its phase if at most a twentieth of its middle layers' bonds break, as few are new, and as vectors they lie within 0.35 Å of the crystal's on average. A bond that moves by over 1.2 Å counts as broken.", "known_errors": ["r²SCAN+rVV10's bare surface energies, as means over Wulff shapes, against 17 measured on oxides, nearly all by calorimetry on powders: 28% off on average (our mark is 25%), and 7 are too large in size; the changes between them are 79% off (mark 50%), and 37 of 49 go the right way. This missed our marks. The measurements disagree too: monoclinic ZrO2 has 3.45 J/m² by its heat of solution (Radha et al., 2009), and 1.93 by that of adsorbing water (Drazin and Castro, 2015).", "r²SCAN+rVV10's shifts of the outer atoms, against 18 from diffraction on TiO2, Al2O3, MgO and ZnO: 64% off on average (our mark is 40%), and 12 are too large in size; 16 of 18 have the right sign. This missed our marks.", "The crystals' ionisation energies in HSE06, one-shot or self-consistent, against 9 from photoemission on oxides and GaN: 7% off on average (our mark is 10%), and 3 are too large in size; the changes between them are 71% off (mark 50%), and 24 of 27 go the right way. This missed our marks.", "A search with twice the effort, from another seed, found a lower form, by over 0.02 J/m², in 0 of 40 bare films that keep their phase. The largest gain was 0.00 J/m², or 0% of their mean surface energy.", "The records give the forms so found, but a film with no such start may have missed as much.", "In PBEsol, Quantum ESPRESSO's energies for each area differ from VASP's by 1.1% on average, in 82 of our bare films.", "On average over the 83 of our bare TiO2 films that had both, one-shot HSE06 differs from self-consistent HSE06 by 1.2% in the energy for each area, -0.04 eV (-0.4%) in the ionisation energy and +0.40 eV (+10.1%) in the gap.", "All these functionals put the anatase, brookite and α-PbO₂-type crystals under rutile, but calorimetry has the first two 27 and 7 meV per cation over it (Ranade et al., 2002), so comparisons of TiO2's phases are biased against rutile."], "thickness_at_the_crystal's_density_nm": 1.43, "r²SCAN+rVV10_phase": "Of the 18 bonds that its middle has as cut, it has broken 0, and it has made 0 new. As vectors they lie 0.01 Å from the crystal's. The coordination there is 6.0. So it keeps its phase.", "energies": {"about": "The film's energy over that of its crystal, for the area of its two faces, so it's their mean.", "surface_energy_J_per_m2": {"r²SCAN+rVV10": 1.359, "r²SCAN": 1.178, "PBEsol": 1.1, "LDA": 1.328, "one-shot HSE06": 1.085, "HSE06": 1.096, "spread_as_percent_of_the_main_value": 20}, "the_compound's_usual_phase": "rutile (P4₂/mnm)", "the_film's_energy_over_that_phase's_crystal_meV_per_cation": {"r²SCAN+rVV10": 398.6, "r²SCAN": 306.6, "PBEsol": 262.6, "LDA": 357.9, "one-shot HSE06": 231.0, "HSE06": 233.2}, "its_own_crystal's_part_of_that_meV_per_cation": {"r²SCAN+rVV10": -4.3, "r²SCAN": -42.5, "PBEsol": -63.4, "LDA": -35.8, "one-shot HSE06": -90.5, "HSE06": -91.7}}, "r²SCAN+rVV10_stress": {"about": "The film's stress beyond its crystal's, as the mean of its two faces. It's positive where a face would shrink, and x is along the cell's first axis.", "surface_stress_N_per_m": {"xx": -1.4, "yy": 6.82, "xy": -0.01}}, "levels_eV": {"the_top's_vacuum_over_the_bottom's": {"r²SCAN+rVV10": 0.0, "r²SCAN": 0.0, "PBEsol": 0.0, "LDA": 0.0, "HSE06": 0.0}, "about_the_edges": "Against the vacuum beside each face. The film's own edges are its last filled and first empty levels, wherever in the film they lie. The crystal's edges are those of the bulk, placed by the mean potential at the middle layers' cations, so they leave out surface states and confinement.", "the_film's_own_edges": {"r²SCAN+rVV10": {"top": {"ionisation_energy": 6.8, "electron_affinity": 4.6}, "bottom": {"ionisation_energy": 6.8, "electron_affinity": 4.6}, "gap": 2.2}, "one-shot HSE06": {"top": {"ionisation_energy": 7.5, "electron_affinity": 3.77}, "bottom": {"ionisation_energy": 7.5, "electron_affinity": 3.77}, "gap": 3.73}, "HSE06": {"top": {"ionisation_energy": 7.48, "electron_affinity": 4.16}, "bottom": {"ionisation_energy": 7.49, "electron_affinity": 4.17}, "gap": 3.32}}, "the_crystal's_edges": {"r²SCAN+rVV10": {"top": {"ionisation_energy": 7.22, "electron_affinity": 4.68}, "bottom": {"ionisation_energy": 7.22, "electron_affinity": 4.68}, "gap": 2.55}, "one-shot HSE06": {"top": {"ionisation_energy": 7.91, "electron_affinity": 3.86}, "bottom": {"ionisation_energy": 7.92, "electron_affinity": 3.86}, "gap": 4.06}, "HSE06": {"top": {"ionisation_energy": 7.92, "electron_affinity": 4.25}, "bottom": {"ionisation_energy": 7.92, "electron_affinity": 4.25}, "gap": 3.67}}}, "r²SCAN+rVV10_structure": {"about": "Coordinations are Hoppe's effective ones, with their weighted bond lengths. An anion's charge is Bader's, with its hydrogens'. A face's anions are those down to 1.2 Å under its outer layer of cations.", "space_group_within_0.05_A": "Pma2", "its_cut_leaves_two_like_faces": true, "the_crystal": {"coordination": 6.0, "bond_A": 1.945, "bader_charge_e": 2.36, "anions": ["4 O on 3 cations at 1.95 Å, -1.18 e"]}, "layers_of_cations_from_the_top": {"coordination": [4.2, 6.0, 6.0, 6.0, 6.0, 4.2], "bond_A": [1.879, 1.943, 1.944, 1.944, 1.943, 1.879], "bader_charge_e": [2.28, 2.36, 2.36, 2.36, 2.36, 2.28]}, "spacings_between_them_A": [2.315, 2.39, 2.377, 2.39, 2.315], "their_changes_from_the_crystal's_percent": [-2.8, 0.3, -0.2, 0.3, -2.8], "each_face's_anions_and_any_foreign_ones_inside": {"top": ["1 O on 2 cations at 1.97 Å, -1.10 e", "1 O on 3 cations at 1.94 Å, -1.19 e"], "bottom": ["1 O on 2 cations at 1.97 Å, -1.10 e", "1 O on 3 cations at 1.94 Å, -1.19 e"]}, "cell_A": [[3.775, 0.0, 0.0], [0.0, 3.775, 0.0], [0.0, 0.0, 26.9]], "fractional_positions": {"O": "0.5006 0.5419 0.7396; 0.0005 0.0398 0.7057; 0.5005 0.9680 0.6476; 0.0000 0.4917 0.6177; 0.0008 0.9937 0.5591; 0.5005 0.4938 0.5295; 0.0004 0.4941 0.4705; 0.5008 0.9940 0.4409; 0.4994 0.4920 0.3823; 0.9998 0.9682 0.3524; 0.4999 0.0402 0.2943; 0.9999 0.5424 0.2604", "Ti": "0.5005 0.9795 0.7191; 0.0008 0.0006 0.6330; 0.0003 0.4936 0.5442; 0.5002 0.4940 0.4558; 0.5001 0.0009 0.3670; 0.9998 0.9800 0.2809"}}, "run_times": ["a crystal's r²SCAN+rVV10 relaxation in VASP, with steps from PET-MAD, 2 runs (6 atoms): 218 to 370 s each on 8 vCPUs (AMD EPYC, Intel Xeon).", "a search of the faces with the learned potential PET-MAD, 2 runs (18 atoms): 114 to 303 s each on 16 vCPUs (AMD EPYC, Intel Xeon).", "a film's r²SCAN+rVV10 relaxation in VASP, with steps from PET-MAD (18 atoms): 314 s on 8 vCPUs (AMD EPYC).", "a film's single points in VASP, in r²SCAN+rVV10, r²SCAN, PBEsol and the LDA, with Bader's charges by critic2 (18 atoms): 399 s on 8 vCPUs (AMD EPYC).", "a film's one-shot HSE06 single point in VASP, after one in r²SCAN+rVV10 (18 atoms): 326 s on 16 vCPUs (AMD EPYC).", "a film's HSE06 single point in VASP, after one in r²SCAN+rVV10 (18 atoms): 4,119 s on 32 vCPUs (AMD EPYC).", "a crystal's single points in VASP, in r²SCAN+rVV10, r²SCAN, PBEsol and the LDA, with Bader's charges by critic2, 3 runs (6 atoms): 78 to 302 s each on 8 vCPUs (AMD EPYC).", "a crystal's one-shot HSE06 single point in VASP, after one in r²SCAN+rVV10, 3 runs (6 atoms): 133 to 351 s each on 8 vCPUs (AMD EPYC).", "a crystal's HSE06 single point in VASP, after one in r²SCAN+rVV10, 2 runs (6 atoms): 1,172 to 1,873 s each on 16 vCPUs (AMD EPYC).", "a crystal's HSE06 single point in VASP, after one in r²SCAN+rVV10 (6 atoms): 2,179 s on 32 vCPUs (AMD EPYC)."]}